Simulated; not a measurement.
{"formula": "BaSnO3", "space_group": "Pm-3m", "property": "a first look at the mean thermal expansion and, from orthorhombic up, each axis's", "method": {"name": "quasi-harmonic phonons in a learned potential, starting from the crystal as relaxed in r²SCAN", "program": "the learned potential PET-OMat", "settings": {"potential": "PET-OMat"}, "run_in": "PET-OMat", "by_quantity": ["bulk modulus: PET-OMat, Reuss's bound at 300 K, on a structure that the potential relaxed and DFT didn't", "Grüneisen parameter, linear thermal expansion: PET-OMat, quasi-harmonic to first order, on a structure that the potential relaxed and DFT didn't, at 300 K", "heat capacity: PET-OMat, quasi-harmonic to first order, at constant pressure, on a structure that the potential relaxed and DFT didn't, at 300 K", "mean linear thermal expansion: PET-OMat, quasi-harmonic to first order, on a structure that the potential relaxed and DFT didn't"], "in_general": "The potential, not DFT, relaxes the crystal, whose phonons are calculated with it pulled and pushed. Grüneisen's relation gives the expansion, at the volume of 0 K. A potential's phonons can change erratically with strain. Which axis expands most is often wrong. The potential gives the forces and stresses. Our own scripts relax the crystal and take its compliance and force constants by finite differences, phonopy interpolates those, and the scripts sum over the modes.", "caveats": ["This first-order formula was chosen here over the full quasi-harmonic one because it matched measured expansions better, and this crystal may have been among those compared."]}, "notes": ["Thermal expansion, quasi-harmonic to first order, in the learned potential PET-OMat, which learned PBE. The potential itself relaxed the crystal, to 14.71 Å³ per atom, and every value here is for that structure, which DFT didn't relax. The phonons are on a dense mesh, with the crystal pulled and pushed a little. It leaves out electrons, spins, defects, melting and other changes of phase, and any anharmonicity beyond the modes' shift with strain."], "values": {"mean_linear_thermal_expansion_at_300_K_by_a_learned_potential_in_10⁻⁶/K": 11.5, "mean_linear_thermal_expansion_from_300_to_1000_K_by_a_learned_potential_in_10⁻⁶/K": 12.8, "mean_Grüneisen_parameter_at_300_K_by_a_learned_potential": 1.87, "thermal_pressure_coefficient_at_300_K_by_a_learned_potential_in_MPa/K": 4.45, "Reuss_bulk_modulus_at_300_K_by_a_learned_potential_in_GPa": "125.5 (and 133.7 at 0 K without vibrations)", "heat_capacity_at_constant_pressure_at_300_K_by_a_learned_potential_in_J/(K·mol_of_atoms)": 21.7, "thermal_expansion_along_a_at_300_K_by_a_learned_potential_in_10⁻⁶/K": 11.5, "thermal_expansion_along_b_at_300_K_by_a_learned_potential_in_10⁻⁶/K": 11.5, "thermal_expansion_along_c_at_300_K_by_a_learned_potential_in_10⁻⁶/K": 11.5}, "structure": {"cell": {"a": 4.131}, "sites": [["Ba", "1a", 0, 0, 0], ["Sn", "1b", 0.5, 0.5, 0.5], ["O", "3c", 0, 0.5, 0.5]], "relaxed_in": "r²SCAN", "starting_structure": "a measured one from the Crystallography Open Database"}, "notes_on_the_results": {"notes": ["At 300 K the mean linear coefficient is 11.5 × 10⁻⁶/K. The mean coefficient is 6.6 at 100 K, 9.9 at 200 K, 12.2 at 400 K, 12.7 at 500 K, 13.1 at 700 K, 13.3 at 1000 K and 13.4 at 1300 K, and averages 12.8 from 300 to 1000 K. The modes and the stiffness are kept as at 0 K, so a real crystal's coefficient usually rises further when hot.", "At 300 K the coefficient is the mean Grüneisen parameter, 1.87, times the heat capacity, 2.38 J/(K cm³), over three times the bulk modulus, 129.4 GPa by Reuss's bound, all at the volume that zero-point motion gives at 0 K. The first two multiply to the thermal pressure coefficient, by which the pressure rises at fixed volume: 4.45 MPa/K.", "The lowest third of the modes, at 105 cm⁻¹ on average and with 57% of their kinetic energy on Ba, have a Grüneisen parameter of 2.24, and add 5.3 × 10⁻⁶/K to the mean coefficient. For the middle third (215 cm⁻¹, 63% on O) those are 1.50 and 3.3, and for the highest (468 cm⁻¹, 93% on O) 1.81 and 2.9.", "Zero-point motion changes the static crystal's volume by +0.77%, and warming to 300 K by a further +0.67%. That takes the bulk modulus from the static crystal's 133.7 GPa to 125.5. The heat capacity at 300 K is 21.3 J/(K·mol of atoms) at constant volume, and 21.7 at constant pressure."]}, "run_times": {"this_calculation": ["The learned potential PET-OMat, relaxation (5 atoms): 8 s on 4 vCPUs (AMD EPYC).", "The learned potential PET-OMat, relaxation, and quasi-harmonic phonons in supercells (5-atom unit cell): 32 s on 4 vCPUs (AMD EPYC).", "Together these used 2.7 vCPU-minutes."]}}